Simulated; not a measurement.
{"formula": "Pd5HgAs", "space_group": "P4/mmm", "property": "electron–phonon coupling and superconductivity", "method": {"name": "Harmonic phonons and their coupling to the electrons by linear response in r²SCAN, without spin–orbit coupling, and then the isotropic Eliashberg equations, with an assumed μ* of 0.13, the conventional value (arXiv:cond-mat/9604124), which we take at the phonons' root mean square energy", "program": "dft", "known_error": "In our tests on 39 superconductors it gave 0.3 to 5.5 times the measured transition temperature, and typically 1.3 times, on 20 its λ was typically 1.5 times the value inferred from experiment, and a few metals that hardly superconduct, or don't, got transitions of up to 12 K."}, "notes": ["The mesh of phonons stands for a supercell 12 Å wide. The electrons' smearing of 0.4 eV, with which the phonons were calculated, can hide a weak charge-density wave. For the sums over the Fermi surface, the phonons and their coupling were interpolated onto a much denser mesh.", "Spin–orbit coupling is left out, which may matter with Hg.", "A transition temperature of zero means that none was found down to 0.1 K."], "caution": "Some of these results are doubtful; see the notes after them.", "structure": {"cell": {"a": 4.017, "c": 7.073}, "sites": [["Pd", "1a", 0, 0, 0], ["Pd", "4i", 0, 0.5, 0.292], ["Hg", "1c", 0.5, 0.5, 0], ["As", "1b", 0, 0, 0.5]], "relaxed_in": "r²SCAN", "starting_structure": "a calculated one from the Materials Project"}, "values": {"electron_phonon_coupling_lambda": 0.2, "lambda_by_the_element_that_moves": {"Pd": 0.14, "Hg": 0.04, "As": 0.02}, "three_lowest_branches_share_of_lambda_percent": 27, "most_strongly_coupled_share_of_the_zone_that_gives_half_of_lambda_percent": 45, "superconducting_temperature_K": 0.0, "superconducting_temperature_at_other_mu_star_K": {"0.10": 0, "0.16": 0}, "superconducting_temperature_anisotropic_K": 0.0, "sommerfeld_coefficient_with_phonon_enhancement_mJ_per_K2_per_mol_of_formula_units": 7.1, "states_of_both_spins_at_fermi_level_per_eV_per_atom": 0.36, "plasma_energy_eV": 5.1, "root_mean_square_fermi_speed_1e6_m_per_s": 0.67, "coupling_weighted_logarithmic_mean_phonon_energy_meV": 12, "coupling_weighted_root_mean_square_phonon_energy_meV": 15, "lambda_times_mean_square_phonon_energy_meV2": 45, "phonon_energy_below_which_half_of_lambda_lies_meV": 13, "highest_phonon_energy_meV": 30}, "ground_state": {"method": "r²SCAN", "program": "dft", "energy_above_hull_meV_per_atom": 0, "magnetic_order": "none"}, "notes_on_the_results": {"notes": ["With an eighth of the points on the mesh for the Fermi surface, λ comes out within 1%. The full mesh's density of states is within 3% of the converged one. The phonons' own mesh wasn't refined. At q = (0.5, 0, 0), q = (0.5, 0, 0.5), q = (0.5, 0.5, 0) and q = (0.5, 0.5, 0.5) in the reciprocal axes of the cell that is given, where a distortion would double the primitive cell, the phonons are merely interpolated, so an instability there could be missed."]}, "run_times": {"this_property": ["r²SCAN single point, 2 runs (7 atoms): 6 s (72 k-points) and 13 s (720 k-points) on 4 vCPUs (AMD EPYC).", "r²SCAN relaxation (7 atoms, 384 k-points, 2 steps): 13 s on 4 vCPUs (AMD EPYC).", "r²SCAN DFPT electron–phonon coupling with its ground state, Boltzmann resistivity and Eliashberg equations (7 atoms, 486 k-points, 18-point q-mesh, 9,216-point fine k- and q-mesh): 11 min on 60 vCPUs (Intel Xeon).", "Together these used 11 vCPU-hours."]}}